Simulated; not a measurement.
{"material": "amorphous Ca₀.₇Al₀.₃O₀.₉₉N₀.₁₁ on GaN", "family": "amorphous insulators on GaN and silicon carbide", "design": {"channel": "GaN", "host": "Ca", "guest": "Al", "share": 0.3, "nitrogen": 0.1}, "what": "one periodic stack of amorphous Ca₀.₇Al₀.₃O₀.₉₉N₀.₁₁ and GaN(0001), with two interfaces", "formula": "Al18Ca42Ga120H18N128O66", "method": "Quenched from the melt with the learned potential PET-MAD, and partly relaxed in r²SCAN with the channel's inner planes held. The barriers use this stack's line-up, HSE06 edges for the channel, and dielectric-dependent PBE0 edges for the vibrating glass. The channel is two mirrored halves, whose backs are capped with hydrogen and face each other across a gap.", "check_against_measurements": {"summary": "Barriers for holes were compared with 18 photoemission values from three groups, mostly of simple oxides on GaN. A change of insulator within one group's values was 0.63 eV off, against 1.03 eV for predicting no change, but among the metal oxides alone it was hardly better than predicting no change. Barriers for electrons failed the same check (1.6 eV off, no better than no change), and oxynitrides, the interface's own dipole and the other properties are unchecked.", "properties": {"barrier for holes": {"bar": "missed, with an error in a change of 0.63 eV, where 0.5 was allowed and predicting no change gives 1.03", "least_change_taken_as_resolved": "0.65 eV"}}, "failed": {"barrier for electrons": "an error in a change of 1.63 eV, against a bar of 0.50 and 1.60 for predicting no change"}}, "known_limit": "Against 12 measured cases on GaN and SiC, ten of this method's conduction edges were within about 0.8 eV, as often high as low. MgO's was about 3 eV too low, and that of an oxide of Al and Ti 1.5 eV too high. So a change in the barrier for electrons between insulators was no better than predicting none.", "caveats": ["By our own rule, a cell is partly crystallised if its cations' strongest Bragg peak is over half a perfect crystal's. Glassy ones have 0.15 to 0.4 of it, and some lie between.", "The hybrid's gaps of these glasses can miss those of real films by about 2 eV either way. Silica's is 9.9 eV against a measured 8.9 (Afanas'ev and Stesmans, 2000), and MgO's barriers on GaN are 2.3 eV for holes and 0.1 for electrons, against a measured 1.2 and 2.8 (Supardan and colleagues, 2019)."], "quench_ps": 13.8, "partly_crystallised": false, "strongest_bragg_peak_of_the_cations": 0.268, "barriers_ev": {"electrons": 0.266, "holes": 1.215}, "r2scan_gap_at_one_k_point_ev": 1.512, "largest_force_left_ev_angstrom": 0.132, "structure_from_learned_potential": {"lattice_angstrom": [[9.567, 5.524, 0.0], [-9.567, 5.524, 0.0], [0.0, 0.0, 50.903]], "sites_fractional": [["Ga", 0.0031, 0.4958, 0.5505], ["Ga", 0.1647, 0.8294, 0.5509], ["Ga", 0.998, 0.998, 0.5505], ["Ga", 0.163, 0.3274, 0.5508], ["Ga", 0.335, 0.664, 0.5497], ["Ga", 0.3263, 0.1648, 0.5502], ["Ga", 0.4995, 0.4947, 0.5524], ["Ga", 0.6638, 0.8298, 0.5522], ["Ga", 0.4944, 0.9969, 0.5526], ["Ga", 0.6631, 0.3285, 0.552], ["Ga", 0.8338, 0.6665, 0.552], ["Ga", 0.8304, 0.1623, 0.551], ["N", 0.1663, 0.6627, 0.538], ["N", 0.329, 0.9977, 0.5388], ["N", 0.1603, 0.1638, 0.537], ["N", 0.3319, 0.4945, 0.539], ["N", 0.4993, 0.8322, 0.5386], ["N", 0.4988, 0.3298, 0.5385], ["N", 0.6654, 0.6633, 0.5391], ["N", 0.8296, 0.9956, 0.5387], ["N", 0.6638, 0.1628, 0.5389], ["N", 0.8349, 0.4976, 0.5399], ["N", 0.999, 0.8313, 0.5385], ["N", 0.9977, 0.3295, 0.5383], ["Ga", 0.1666, 0.6662, 0.4999], ["Ga", 0.3332, 0.9998, 0.5005], ["Ga", 0.1658, 0.1663, 0.4996], ["Ga", 0.3335, 0.4989, 0.5004], ["Ga", 0.5007, 0.834, 0.5004], ["Ga", 0.5001, 0.3332, 0.5004], ["Ga", 0.6664, 0.6663, 0.5008], ["Ga", 0.8327, 0.9992, 0.5004], ["Ga", 0.666, 0.1661, 0.5007], ["Ga", 0.8333, 0.4997, 0.5008], ["Ga", 0.9999, 0.8331, 0.5003], ["Ga", 0.9997, 0.3327, 0.5], ["N", 0.0, 0.5, 0.4876], ["N", 0.1667, 0.8333, 0.4876], ["N", 0.0, 0.0, 0.4876], ["N", 0.1667, 0.3333, 0.4876], ["N", 0.3333, 0.6667, 0.4876], ["N", 0.3333, 0.1667, 0.4876], ["N", 0.5, 0.5, 0.4876], ["N", 0.6667, 0.8333, 0.4876], ["N", 0.5, 0.0, 0.4876], ["N", 0.6667, 0.3333, 0.4876], ["N", 0.8333, 0.6667, 0.4876], ["N", 0.8333, 0.1667, 0.4876], ["Ga", 0.0, 0.5, 0.4491], ["Ga", 0.1667, 0.8333, 0.4491], ["Ga", 0.0, 0.0, 0.4491], ["Ga", 0.1667, 0.3333, 0.4491], ["Ga", 0.3333, 0.6667, 0.4491], ["Ga", 0.3333, 0.1667, 0.4491], ["Ga", 0.5, 0.5, 0.4491], ["Ga", 0.6667, 0.8333, 0.4491], ["Ga", 0.5, 0.0, 0.4491], ["Ga", 0.6667, 0.3333, 0.4491], ["Ga", 0.8333, 0.6667, 0.4491], ["Ga", 0.8333, 0.1667, 0.4491], ["N", 0.1667, 0.6667, 0.4366], ["N", 0.3333, 1.0, 0.4366], ["N", 0.1667, 0.1667, 0.4366], ["N", 0.3333, 0.5, 0.4366], ["N", 0.5, 0.8333, 0.4366], ["N", 0.5, 0.3333, 0.4366], ["N", 0.6667, 0.6667, 0.4366], ["N", 0.8333, 1.0, 0.4366], ["N", 0.6667, 0.1667, 0.4366], ["N", 0.8333, 0.5, 0.4366], ["N", 0.0, 0.8333, 0.4366], ["N", 1.0, 0.3333, 0.4366], ["Ga", 0.1667, 0.6667, 0.3981], ["Ga", 0.3333, 1.0, 0.3981], ["Ga", 0.1667, 0.1667, 0.3981], ["Ga", 0.3333, 0.5, 0.3981], ["Ga", 0.5, 0.8333, 0.3981], ["Ga", 0.5, 0.3333, 0.3981], ["Ga", 0.6667, 0.6667, 0.3981], ["Ga", 0.8333, 1.0, 0.3981], ["Ga", 0.6667, 0.1667, 0.3981], ["Ga", 0.8333, 0.5, 0.3981], ["Ga", 0.0, 0.8333, 0.3981], ["Ga", 1.0, 0.3333, 0.3981], ["N", 0.0, 0.5, 0.3856], ["N", 0.1667, 0.8333, 0.3856], ["N", 0.0, 0.0, 0.3856], ["N", 0.1667, 0.3333, 0.3856], ["N", 0.3333, 0.6667, 0.3856], ["N", 0.3333, 0.1667, 0.3856], ["N", 0.5, 0.5, 0.3856], ["N", 0.6667, 0.8333, 0.3856], ["N", 0.5, 0.0, 0.3856], ["N", 0.6667, 0.3333, 0.3856], ["N", 0.8333, 0.6667, 0.3856], ["N", 0.8333, 0.1667, 0.3856], ["Ga", 0.0, 0.5, 0.3471], ["Ga", 0.1667, 0.8333, 0.3471], ["Ga", 0.0, 0.0, 0.3471], ["Ga", 0.1667, 0.3333, 0.3471], ["Ga", 0.3333, 0.6667, 0.3471], ["Ga", 0.3333, 0.1667, 0.3471], ["Ga", 0.5, 0.5, 0.3471], ["Ga", 0.6667, 0.8333, 0.3471], ["Ga", 0.5, 0.0, 0.3471], ["Ga", 0.6667, 0.3333, 0.3471], ["Ga", 0.8333, 0.6667, 0.3471], ["Ga", 0.8333, 0.1667, 0.3471], ["N", 0.1667, 0.6667, 0.3345], ["N", 0.3333, 1.0, 0.3345], ["N", 0.1667, 0.1667, 0.3345], ["N", 0.3333, 0.5, 0.3345], ["N", 0.5, 0.8333, 0.3345], ["N", 0.5, 0.3333, 0.3345], ["N", 0.6667, 0.6667, 0.3345], ["N", 0.8333, 1.0, 0.3345], ["N", 0.6667, 0.1667, 0.3345], ["N", 0.8333, 0.5, 0.3345], ["N", 0.0, 0.8333, 0.3345], ["N", 1.0, 0.3333, 0.3345], ["H", 0.3333, 1.0, 0.3145], ["H", 0.1667, 0.1667, 0.3145], ["H", 0.3333, 0.5, 0.3145], ["H", 0.5, 0.8333, 0.3145], ["H", 0.6667, 0.6667, 0.3145], ["H", 0.6667, 0.1667, 0.3145], ["H", 0.8333, 0.5, 0.3145], ["H", 0.0, 0.8333, 0.3145], ["H", 1.0, 0.3333, 0.3145], ["Ga", 0.9987, 0.5137, 0.9957], ["Ga", 0.178, 0.8371, 0.0001], ["Ga", 0.9976, 0.9936, 0.9971], ["Ga", 0.1774, 0.3366, 0.9953], ["Ga", 0.3404, 0.6641, 0.998], ["Ga", 0.336, 0.1723, 0.0092], ["Ga", 0.525, 0.5209, 0.9975], ["Ga", 0.6707, 0.8555, 0.0026], ["Ga", 0.5283, 0.0011, 0.0003], ["Ga", 0.6611, 0.3239, 0.9998], ["Ga", 0.8104, 0.6563, 0.9986], ["Ga", 0.8252, 0.1529, 0.999], ["N", 0.1715, 0.666, 0.0115], ["N", 0.3502, 0.0085, 0.0122], ["N", 0.1631, 0.1631, 0.0117], ["N", 0.3426, 0.4981, 0.0109], ["N", 0.4932, 0.8282, 0.0147], ["N", 0.5042, 0.3412, 0.0126], ["N", 0.67, 0.6876, 0.0156], ["N", 0.8489, 0.0069, 0.0146], ["N", 0.6745, 0.1718, 0.0149], ["N", 0.8269, 0.4964, 0.0116], ["N", 0.9989, 0.8262, 0.01], ["N", 0.0013, 0.3359, 0.0069], ["Ga", 0.1674, 0.6654, 0.05], ["Ga", 0.3359, 0.9984, 0.0515], ["Ga", 0.162, 0.1661, 0.051], ["Ga", 0.3353, 0.5, 0.0494], ["Ga", 0.4985, 0.8315, 0.0519], ["Ga", 0.504, 0.3379, 0.0516], ["Ga", 0.6671, 0.669, 0.0521], ["Ga", 0.8353, 0.0007, 0.0518], ["Ga", 0.6677, 0.1674, 0.0519], ["Ga", 0.8336, 0.4999, 0.05], ["Ga", 0.9984, 0.8319, 0.0494], ["Ga", 0.9998, 0.334, 0.0485], ["N", 0.0, 0.5, 0.0636], ["N", 0.1667, 0.8333, 0.0636], ["N", 0.0, 0.0, 0.0636], ["N", 0.1667, 0.3333, 0.0636], ["N", 0.3333, 0.6667, 0.0636], ["N", 0.3333, 0.1667, 0.0636], ["N", 0.5, 0.5, 0.0636], ["N", 0.6667, 0.8333, 0.0636], ["N", 0.5, 0.0, 0.0636], ["N", 0.6667, 0.3333, 0.0636], ["N", 0.8333, 0.6667, 0.0636], ["N", 0.8333, 0.1667, 0.0636], ["Ga", 0.0, 0.5, 0.102], ["Ga", 0.1667, 0.8333, 0.102], ["Ga", 0.0, 0.0, 0.102], ["Ga", 0.1667, 0.3333, 0.102], ["Ga", 0.3333, 0.6667, 0.102], ["Ga", 0.3333, 0.1667, 0.102], ["Ga", 0.5, 0.5, 0.102], ["Ga", 0.6667, 0.8333, 0.102], ["Ga", 0.5, 0.0, 0.102], ["Ga", 0.6667, 0.3333, 0.102], ["Ga", 0.8333, 0.6667, 0.102], ["Ga", 0.8333, 0.1667, 0.102], ["N", 0.1667, 0.6667, 0.1146], ["N", 0.3333, 1.0, 0.1146], ["N", 0.1667, 0.1667, 0.1146], ["N", 0.3333, 0.5, 0.1146], ["N", 0.5, 0.8333, 0.1146], ["N", 0.5, 0.3333, 0.1146], ["N", 0.6667, 0.6667, 0.1146], ["N", 0.8333, 1.0, 0.1146], ["N", 0.6667, 0.1667, 0.1146], ["N", 0.8333, 0.5, 0.1146], ["N", 0.0, 0.8333, 0.1146], ["N", 1.0, 0.3333, 0.1146], ["Ga", 0.1667, 0.6667, 0.1531], ["Ga", 0.3333, 1.0, 0.1531], ["Ga", 0.1667, 0.1667, 0.1531], ["Ga", 0.3333, 0.5, 0.1531], ["Ga", 0.5, 0.8333, 0.1531], ["Ga", 0.5, 0.3333, 0.1531], ["Ga", 0.6667, 0.6667, 0.1531], ["Ga", 0.8333, 1.0, 0.1531], ["Ga", 0.6667, 0.1667, 0.1531], ["Ga", 0.8333, 0.5, 0.1531], ["Ga", 0.0, 0.8333, 0.1531], ["Ga", 1.0, 0.3333, 0.1531], ["N", 0.0, 0.5, 0.1656], ["N", 0.1667, 0.8333, 0.1656], ["N", 0.0, 0.0, 0.1656], ["N", 0.1667, 0.3333, 0.1656], ["N", 0.3333, 0.6667, 0.1656], ["N", 0.3333, 0.1667, 0.1656], ["N", 0.5, 0.5, 0.1656], ["N", 0.6667, 0.8333, 0.1656], ["N", 0.5, 0.0, 0.1656], ["N", 0.6667, 0.3333, 0.1656], ["N", 0.8333, 0.6667, 0.1656], ["N", 0.8333, 0.1667, 0.1656], ["Ga", 0.0, 0.5, 0.2041], ["Ga", 0.1667, 0.8333, 0.2041], ["Ga", 0.0, 0.0, 0.2041], ["Ga", 0.1667, 0.3333, 0.2041], ["Ga", 0.3333, 0.6667, 0.2041], ["Ga", 0.3333, 0.1667, 0.2041], ["Ga", 0.5, 0.5, 0.2041], ["Ga", 0.6667, 0.8333, 0.2041], ["Ga", 0.5, 0.0, 0.2041], ["Ga", 0.6667, 0.3333, 0.2041], ["Ga", 0.8333, 0.6667, 0.2041], ["Ga", 0.8333, 0.1667, 0.2041], ["N", 0.1667, 0.6667, 0.2167], ["N", 0.3333, 1.0, 0.2167], ["N", 0.1667, 0.1667, 0.2167], ["N", 0.3333, 0.5, 0.2167], ["N", 0.5, 0.8333, 0.2167], ["N", 0.5, 0.3333, 0.2167], ["N", 0.6667, 0.6667, 0.2167], ["N", 0.8333, 1.0, 0.2167], ["N", 0.6667, 0.1667, 0.2167], ["N", 0.8333, 0.5, 0.2167], ["N", 0.0, 0.8333, 0.2167], ["N", 1.0, 0.3333, 0.2167], ["H", 0.3333, 1.0, 0.2367], ["H", 0.1667, 0.1667, 0.2367], ["H", 0.3333, 0.5, 0.2367], ["H", 0.5, 0.8333, 0.2367], ["H", 0.6667, 0.6667, 0.2367], ["H", 0.6667, 0.1667, 0.2367], ["H", 0.8333, 0.5, 0.2367], ["H", 0.0, 0.8333, 0.2367], ["H", 1.0, 0.3333, 0.2367], ["O", 0.2727, 0.624, 0.9041], ["O", 0.5395, 0.6816, 0.7489], ["O", 0.7351, 0.019, 0.7049], ["O", 0.8381, 0.8138, 0.6424], ["O", 0.2262, 0.3313, 0.8974], ["O", 0.3423, 0.3447, 0.6385], ["Ca", 0.8332, 0.9841, 0.614], ["N", 0.6757, 0.9955, 0.9745], ["N", 0.595, 0.1482, 0.8196], ["O", 0.1247, 0.4574, 0.7262], ["Al", 0.7676, 0.3895, 0.8904], ["O", 0.184, 0.4941, 0.674], ["Ca", 0.9928, 0.7491, 0.8817], ["O", 0.663, 0.3288, 0.5881], ["Al", 0.6933, 0.6269, 0.8966], ["Ca", 0.4654, 0.2842, 0.6117], ["Ca", 0.2953, 0.902, 0.8308], ["O", 0.2662, 0.753, 0.7501], ["Ca", 0.0192, 0.8067, 0.9467], ["O", 0.1462, 0.7871, 0.5863], ["O", 0.1603, 0.8431, 0.9101], ["O", 0.2169, 0.3272, 0.9607], ["Al", 0.0276, 0.3474, 0.7527], ["O", 0.8425, 0.6711, 0.5882], ["N", 0.7905, 0.4878, 0.8222], ["Al", 0.6419, 0.3194, 0.8343], ["O", 0.6727, 0.6742, 0.8111], ["Al", 0.6749, 0.5626, 0.8356], ["O", 0.7545, 0.6703, 0.8634], ["O", 0.6989, 0.5268, 0.6453], ["Ca", 0.6793, 0.1291, 0.9378], ["O", 0.62, 0.2581, 0.965], ["Al", 0.1276, 0.9023, 0.7716], ["Ca", 0.8747, 0.1877, 0.664], ["O", 0.4449, 0.6599, 0.6441], ["O", 0.6732, 0.2655, 0.8661], ["O", 0.0034, 0.7256, 0.7788], ["Ca", 0.5812, 0.5351, 0.7267], ["O", 0.4563, 0.9799, 0.9208], ["O", 0.2241, 0.885, 0.9657], ["Ca", 0.6077, 0.8531, 0.6746], ["Ca", 0.1424, 0.6287, 0.7932], ["Ca", 0.9169, 0.7931, 0.8132], ["O", 0.2417, 0.0461, 0.69], ["Ca", 0.3953, 0.0916, 0.9535], ["Ca", 0.4789, 0.8068, 0.895], ["O", 0.6233, 0.3632, 0.75], ["O", 0.217, 0.7006, 0.633], ["Al", 0.2995, 0.6649, 0.6601], ["Ca", 0.321, 0.9822, 0.6529], ["Al", 0.9019, 0.1098, 0.7191], ["Ca", 0.3235, 0.9261, 0.7173], ["O", 0.0262, 0.1921, 0.6287], ["Ca", 0.8797, 0.272, 0.8088], ["O", 0.5763, 0.6765, 0.9095], ["Ca", 0.3997, 0.2818, 0.882], ["Ca", 0.3556, 0.5101, 0.931], ["O", 0.6595, 0.8271, 0.5884], ["O", 0.6829, 0.0006, 0.6409], ["O", 0.5178, 0.013, 0.7526], ["O", 0.6642, 0.6654, 0.6892], ["Ca", 0.6557, 0.1479, 0.6113], ["Ca", 0.4919, 0.8328, 0.6113], ["Ca", 0.7023, 0.3399, 0.6595], ["Al", 0.5511, 0.0876, 0.8578], ["Al", 0.3855, 0.8715, 0.7728], ["Al", 0.9551, 0.5461, 0.8412], ["O", 0.1374, 0.3091, 0.5878], ["O", 0.6484, 0.4483, 0.9004], ["Al", 0.1779, 0.6617, 0.5993], ["O", 0.1798, 0.046, 0.6285], ["O", 0.9904, 0.5831, 0.9624], ["O", 0.3227, 0.6587, 0.5863], ["O", 0.3123, 0.1326, 0.9178], ["O", 0.0534, 0.9875, 0.7896], ["Al", 0.1719, 0.3818, 0.6998], ["O", 0.9701, 0.9716, 0.9606], ["O", 0.8672, 0.2101, 0.7418], ["N", 0.3634, 0.7943, 0.6866], ["N", 0.6683, 0.5827, 0.9691], ["O", 0.8439, 0.7186, 0.9167], ["Al", 0.1468, 0.1511, 0.6036], ["Ca", 0.3489, 0.6509, 0.7244], ["Ca", 0.7629, 0.4692, 0.9444], ["O", 0.3483, 0.4173, 0.7077], ["O", 0.2945, 0.1824, 0.5844], ["O", 0.1044, 0.2504, 0.7652], ["Ca", 0.0154, 0.545, 0.6939], ["O", 0.9265, 0.5196, 0.8757], ["Ca", 0.7167, 0.784, 0.9459], ["O", 0.9738, 0.4296, 0.7755], ["Ca", 0.0114, 0.8982, 0.706], ["O", 0.8254, 0.3376, 0.6921], ["O", 0.0333, 0.4898, 0.5899], ["Ca", 0.2229, 0.7125, 0.9398], ["O", 0.9113, 0.9887, 0.7415], ["O", 0.0464, 0.4605, 0.8322], ["O", 0.8114, 0.3245, 0.917], ["Ca", 0.1345, 0.169, 0.9302], ["O", 0.5294, 0.3922, 0.8405], ["N", 0.3733, 0.0427, 0.8674], ["Ca", 0.6889, 0.2134, 0.7247], ["Ca", 0.6775, 0.9233, 0.7506], ["Ca", 0.4758, 0.6192, 0.7905], ["O", 0.8732, 0.3315, 0.631], ["Ca", 0.1765, 0.1711, 0.6606], ["O", 0.5177, 0.1691, 0.6432], ["Al", 0.9764, 0.073, 0.7736], ["O", 0.3652, 0.6639, 0.9625], ["N", 0.4106, 0.7814, 0.8005], ["Ca", 0.667, 0.6565, 0.6107], ["Ca", 0.4706, 0.4973, 0.6667], ["O", 0.0061, 0.0049, 0.5868], ["O", 0.4834, 0.9921, 0.5879], ["Ca", 0.1209, 0.4493, 0.8817], ["O", 0.4957, 0.4897, 0.5883], ["Al", 0.9826, 0.3014, 0.6063], ["Al", 0.7934, 0.68, 0.6659], ["Ca", 0.3217, 0.481, 0.61], ["Ca", 0.0212, 0.8445, 0.6122], ["O", 0.5891, 0.9531, 0.8611], ["Al", 0.3223, 0.9921, 0.9016], ["O", 0.0621, 0.7333, 0.8373], ["O", 0.8437, 0.1714, 0.5873], ["Ca", 0.8183, 0.5094, 0.7753], ["O", 0.8294, 0.0492, 0.7922], ["N", 0.0542, 0.1923, 0.6979], ["O", 0.1639, 0.9644, 0.7396], ["O", 0.9366, 0.6946, 0.6842], ["Ca", 0.2287, 0.1845, 0.726], ["Ca", 0.8428, 0.4926, 0.6073], ["Ca", 0.5004, 0.171, 0.7804], ["Ca", 0.6291, 0.9363, 0.8192], ["O", 0.2939, 0.9571, 0.7867]]}, "structure_after_r2scan": {"lattice_angstrom": [[9.567, 5.524, 0.0], [-9.567, 5.524, 0.0], [0.0, 0.0, 50.903]], "sites_fractional": [["Ga", 0.0016, 0.4947, 0.5503], ["Ga", 0.163, 0.8285, 0.5507], ["Ga", 0.9961, 0.997, 0.5505], ["Ga", 0.1607, 0.3261, 0.5508], ["Ga", 0.333, 0.6636, 0.5497], ["Ga", 0.3244, 0.1637, 0.5504], ["Ga", 0.4974, 0.4941, 0.5524], ["Ga", 0.6619, 0.829, 0.5522], ["Ga", 0.4926, 0.9959, 0.5524], ["Ga", 0.6606, 0.3273, 0.552], ["Ga", 0.8323, 0.6658, 0.552], ["Ga", 0.8285, 0.1615, 0.551], ["N", 0.1646, 0.6619, 0.538], ["N", 0.3273, 0.997, 0.5389], ["N", 0.1588, 0.163, 0.5371], ["N", 0.3297, 0.4939, 0.5392], ["N", 0.4976, 0.8311, 0.5386], ["N", 0.4965, 0.329, 0.5386], ["N", 0.6638, 0.6626, 0.5393], ["N", 0.8281, 0.9951, 0.5388], ["N", 0.6622, 0.1622, 0.539], ["N", 0.8332, 0.4966, 0.5401], ["N", 0.9975, 0.8307, 0.5386], ["N", 0.9961, 0.3285, 0.5383], ["Ga", 0.1665, 0.6662, 0.4998], ["Ga", 0.333, 0.9999, 0.5005], ["Ga", 0.1657, 0.1662, 0.4996], ["Ga", 0.3332, 0.4989, 0.5005], ["Ga", 0.5005, 0.8338, 0.5004], ["Ga", 0.4998, 0.3331, 0.5005], ["Ga", 0.6662, 0.6663, 0.5008], ["Ga", 0.8325, 0.9991, 0.5004], ["Ga", 0.6658, 0.1661, 0.5007], ["Ga", 0.8331, 0.4996, 0.5008], ["Ga", 0.9996, 0.8331, 0.5003], ["Ga", 0.9996, 0.3325, 0.5], ["N", 0.0, 0.5, 0.4876], ["N", 0.1667, 0.8333, 0.4876], ["N", 0.0, 0.0, 0.4876], ["N", 0.1667, 0.3333, 0.4876], ["N", 0.3333, 0.6667, 0.4876], ["N", 0.3333, 0.1667, 0.4876], ["N", 0.5, 0.5, 0.4876], ["N", 0.6667, 0.8333, 0.4876], ["N", 0.5, 0.0, 0.4876], ["N", 0.6667, 0.3333, 0.4876], ["N", 0.8333, 0.6667, 0.4876], ["N", 0.8333, 0.1667, 0.4876], ["Ga", 0.0, 0.5, 0.4491], ["Ga", 0.1667, 0.8333, 0.4491], ["Ga", 0.0, 0.0, 0.4491], ["Ga", 0.1667, 0.3333, 0.4491], ["Ga", 0.3333, 0.6667, 0.4491], ["Ga", 0.3333, 0.1667, 0.4491], ["Ga", 0.5, 0.5, 0.4491], ["Ga", 0.6667, 0.8333, 0.4491], ["Ga", 0.5, 0.0, 0.4491], ["Ga", 0.6667, 0.3333, 0.4491], ["Ga", 0.8333, 0.6667, 0.4491], ["Ga", 0.8333, 0.1667, 0.4491], ["N", 0.1667, 0.6667, 0.4366], ["N", 0.3333, 1.0, 0.4366], ["N", 0.1667, 0.1667, 0.4366], ["N", 0.3333, 0.5, 0.4366], ["N", 0.5, 0.8333, 0.4366], ["N", 0.5, 0.3333, 0.4366], ["N", 0.6667, 0.6667, 0.4366], ["N", 0.8333, 1.0, 0.4366], ["N", 0.6667, 0.1667, 0.4366], ["N", 0.8333, 0.5, 0.4366], ["N", 0.0, 0.8333, 0.4366], ["N", 1.0, 0.3333, 0.4366], ["Ga", 0.1667, 0.6667, 0.3981], ["Ga", 0.3333, 1.0, 0.3981], ["Ga", 0.1667, 0.1667, 0.3981], ["Ga", 0.3333, 0.5, 0.3981], ["Ga", 0.5, 0.8333, 0.3981], ["Ga", 0.5, 0.3333, 0.3981], ["Ga", 0.6667, 0.6667, 0.3981], ["Ga", 0.8333, 1.0, 0.3981], ["Ga", 0.6667, 0.1667, 0.3981], ["Ga", 0.8333, 0.5, 0.3981], ["Ga", 0.0, 0.8333, 0.3981], ["Ga", 1.0, 0.3333, 0.3981], ["N", 0.0, 0.5, 0.3856], ["N", 0.1667, 0.8333, 0.3856], ["N", 0.0, 0.0, 0.3856], ["N", 0.1667, 0.3333, 0.3856], ["N", 0.3333, 0.6667, 0.3856], ["N", 0.3333, 0.1667, 0.3856], ["N", 0.5, 0.5, 0.3856], ["N", 0.6667, 0.8333, 0.3856], ["N", 0.5, 0.0, 0.3856], ["N", 0.6667, 0.3333, 0.3856], ["N", 0.8333, 0.6667, 0.3856], ["N", 0.8333, 0.1667, 0.3856], ["Ga", 0.0, 0.5, 0.3471], ["Ga", 0.1667, 0.8333, 0.3471], ["Ga", 0.0, 0.0, 0.3471], ["Ga", 0.1667, 0.3333, 0.3471], ["Ga", 0.3333, 0.6667, 0.3471], ["Ga", 0.3333, 0.1667, 0.3471], ["Ga", 0.5, 0.5, 0.3471], ["Ga", 0.6667, 0.8333, 0.3471], ["Ga", 0.5, 0.0, 0.3471], ["Ga", 0.6667, 0.3333, 0.3471], ["Ga", 0.8333, 0.6667, 0.3471], ["Ga", 0.8333, 0.1667, 0.3471], ["N", 0.1667, 0.6667, 0.3345], ["N", 0.3333, 1.0, 0.3345], ["N", 0.1667, 0.1667, 0.3345], ["N", 0.3333, 0.5, 0.3345], ["N", 0.5, 0.8333, 0.3345], ["N", 0.5, 0.3333, 0.3345], ["N", 0.6667, 0.6667, 0.3345], ["N", 0.8333, 1.0, 0.3345], ["N", 0.6667, 0.1667, 0.3345], ["N", 0.8333, 0.5, 0.3345], ["N", 0.0, 0.8333, 0.3345], ["N", 1.0, 0.3333, 0.3345], ["H", 0.3333, 1.0, 0.3145], ["H", 0.1667, 0.1667, 0.3145], ["H", 0.3333, 0.5, 0.3145], ["H", 0.5, 0.8333, 0.3145], ["H", 0.6667, 0.6667, 0.3145], ["H", 0.6667, 0.1667, 0.3145], ["H", 0.8333, 0.5, 0.3145], ["H", 0.0, 0.8333, 0.3145], ["H", 1.0, 0.3333, 0.3145], ["Ga", 0.0003, 0.5165, 0.9956], ["Ga", 0.1791, 0.8397, 0.0001], ["Ga", 0.9988, 0.9968, 0.9973], ["Ga", 0.1794, 0.3392, 0.9953], ["Ga", 0.3408, 0.6657, 0.998], ["Ga", 0.3377, 0.1744, 0.0093], ["Ga", 0.5272, 0.5233, 0.9973], ["Ga", 0.6716, 0.8569, 0.0029], ["Ga", 0.5285, 0.0019, 0.0001], ["Ga", 0.6627, 0.3248, 0.0], ["Ga", 0.8111, 0.6586, 0.9987], ["Ga", 0.826, 0.1539, 0.9989], ["N", 0.1726, 0.6685, 0.0114], ["N", 0.3513, 0.0102, 0.0122], ["N", 0.1649, 0.1656, 0.0116], ["N", 0.3442, 0.5005, 0.0108], ["N", 0.4944, 0.8297, 0.0147], ["N", 0.506, 0.3434, 0.0125], ["N", 0.6709, 0.6889, 0.0157], ["N", 0.8493, 0.0083, 0.0147], ["N", 0.6752, 0.172, 0.0149], ["N", 0.8283, 0.4984, 0.0114], ["N", 0.9998, 0.8284, 0.0099], ["N", 0.0025, 0.3379, 0.0065], ["Ga", 0.1676, 0.6657, 0.0499], ["Ga", 0.3361, 0.9986, 0.0515], ["Ga", 0.162, 0.1664, 0.051], ["Ga", 0.3356, 0.5005, 0.0494], ["Ga", 0.4984, 0.8317, 0.0519], ["Ga", 0.5043, 0.3384, 0.0516], ["Ga", 0.6671, 0.6692, 0.0521], ["Ga", 0.8353, 0.0009, 0.0519], ["Ga", 0.6678, 0.1673, 0.0519], ["Ga", 0.8337, 0.5002, 0.05], ["Ga", 0.9983, 0.832, 0.0494], ["Ga", 0.9999, 0.3343, 0.0484], ["N", 0.0, 0.5, 0.0636], ["N", 0.1667, 0.8333, 0.0636], ["N", 0.0, 0.0, 0.0636], ["N", 0.1667, 0.3333, 0.0636], ["N", 0.3333, 0.6667, 0.0636], ["N", 0.3333, 0.1667, 0.0636], ["N", 0.5, 0.5, 0.0636], ["N", 0.6667, 0.8333, 0.0636], ["N", 0.5, 0.0, 0.0636], ["N", 0.6667, 0.3333, 0.0636], ["N", 0.8333, 0.6667, 0.0636], ["N", 0.8333, 0.1667, 0.0636], ["Ga", 0.0, 0.5, 0.102], ["Ga", 0.1667, 0.8333, 0.102], ["Ga", 0.0, 0.0, 0.102], ["Ga", 0.1667, 0.3333, 0.102], ["Ga", 0.3333, 0.6667, 0.102], ["Ga", 0.3333, 0.1667, 0.102], ["Ga", 0.5, 0.5, 0.102], ["Ga", 0.6667, 0.8333, 0.102], ["Ga", 0.5, 0.0, 0.102], ["Ga", 0.6667, 0.3333, 0.102], ["Ga", 0.8333, 0.6667, 0.102], ["Ga", 0.8333, 0.1667, 0.102], ["N", 0.1667, 0.6667, 0.1146], ["N", 0.3333, 1.0, 0.1146], ["N", 0.1667, 0.1667, 0.1146], ["N", 0.3333, 0.5, 0.1146], ["N", 0.5, 0.8333, 0.1146], ["N", 0.5, 0.3333, 0.1146], ["N", 0.6667, 0.6667, 0.1146], ["N", 0.8333, 1.0, 0.1146], ["N", 0.6667, 0.1667, 0.1146], ["N", 0.8333, 0.5, 0.1146], ["N", 0.0, 0.8333, 0.1146], ["N", 1.0, 0.3333, 0.1146], ["Ga", 0.1667, 0.6667, 0.1531], ["Ga", 0.3333, 1.0, 0.1531], ["Ga", 0.1667, 0.1667, 0.1531], ["Ga", 0.3333, 0.5, 0.1531], ["Ga", 0.5, 0.8333, 0.1531], ["Ga", 0.5, 0.3333, 0.1531], ["Ga", 0.6667, 0.6667, 0.1531], ["Ga", 0.8333, 1.0, 0.1531], ["Ga", 0.6667, 0.1667, 0.1531], ["Ga", 0.8333, 0.5, 0.1531], ["Ga", 0.0, 0.8333, 0.1531], ["Ga", 1.0, 0.3333, 0.1531], ["N", 0.0, 0.5, 0.1656], ["N", 0.1667, 0.8333, 0.1656], ["N", 0.0, 0.0, 0.1656], ["N", 0.1667, 0.3333, 0.1656], ["N", 0.3333, 0.6667, 0.1656], ["N", 0.3333, 0.1667, 0.1656], ["N", 0.5, 0.5, 0.1656], ["N", 0.6667, 0.8333, 0.1656], ["N", 0.5, 0.0, 0.1656], ["N", 0.6667, 0.3333, 0.1656], ["N", 0.8333, 0.6667, 0.1656], ["N", 0.8333, 0.1667, 0.1656], ["Ga", 0.0, 0.5, 0.2041], ["Ga", 0.1667, 0.8333, 0.2041], ["Ga", 0.0, 0.0, 0.2041], ["Ga", 0.1667, 0.3333, 0.2041], ["Ga", 0.3333, 0.6667, 0.2041], ["Ga", 0.3333, 0.1667, 0.2041], ["Ga", 0.5, 0.5, 0.2041], ["Ga", 0.6667, 0.8333, 0.2041], ["Ga", 0.5, 0.0, 0.2041], ["Ga", 0.6667, 0.3333, 0.2041], ["Ga", 0.8333, 0.6667, 0.2041], ["Ga", 0.8333, 0.1667, 0.2041], ["N", 0.1667, 0.6667, 0.2167], ["N", 0.3333, 1.0, 0.2167], ["N", 0.1667, 0.1667, 0.2167], ["N", 0.3333, 0.5, 0.2167], ["N", 0.5, 0.8333, 0.2167], ["N", 0.5, 0.3333, 0.2167], ["N", 0.6667, 0.6667, 0.2167], ["N", 0.8333, 1.0, 0.2167], ["N", 0.6667, 0.1667, 0.2167], ["N", 0.8333, 0.5, 0.2167], ["N", 0.0, 0.8333, 0.2167], ["N", 1.0, 0.3333, 0.2167], ["H", 0.3333, 1.0, 0.2367], ["H", 0.1667, 0.1667, 0.2367], ["H", 0.3333, 0.5, 0.2367], ["H", 0.5, 0.8333, 0.2367], ["H", 0.6667, 0.6667, 0.2367], ["H", 0.6667, 0.1667, 0.2367], ["H", 0.8333, 0.5, 0.2367], ["H", 0.0, 0.8333, 0.2367], ["H", 1.0, 0.3333, 0.2367], ["O", 0.2749, 0.6317, 0.9034], ["O", 0.5272, 0.6763, 0.7496], ["O", 0.7216, 0.0151, 0.7054], ["O", 0.8342, 0.8126, 0.6428], ["O", 0.2231, 0.3366, 0.8977], ["O", 0.335, 0.3435, 0.6386], ["Ca", 0.8283, 0.9829, 0.6141], ["N", 0.6775, 0.9956, 0.9741], ["N", 0.5987, 0.1735, 0.8181], ["O", 0.1115, 0.4528, 0.7265], ["Al", 0.7635, 0.3974, 0.8902], ["O", 0.1703, 0.4906, 0.6742], ["Ca", 0.9933, 0.7607, 0.8818], ["O", 0.6576, 0.3275, 0.5882], ["Al", 0.6944, 0.6392, 0.8976], ["Ca", 0.4616, 0.2865, 0.6119], ["Ca", 0.2952, 0.8941, 0.8318], ["O", 0.2573, 0.7477, 0.7513], ["Ca", 0.0193, 0.8117, 0.9469], ["O", 0.1417, 0.7855, 0.5862], ["O", 0.1621, 0.8508, 0.9097], ["O", 0.2222, 0.3321, 0.9608], ["Al", 0.0148, 0.3407, 0.7528], ["O", 0.8388, 0.6697, 0.5882], ["N", 0.7849, 0.513, 0.8226], ["Al", 0.6379, 0.3393, 0.8337], ["O", 0.6599, 0.6964, 0.8139], ["Al", 0.666, 0.5802, 0.8372], ["O", 0.7522, 0.6863, 0.8644], ["O", 0.6878, 0.5256, 0.646], ["Ca", 0.6796, 0.1326, 0.9379], ["O", 0.6223, 0.2622, 0.965], ["Al", 0.1196, 0.8988, 0.772], ["Ca", 0.8662, 0.1859, 0.6638], ["O", 0.4324, 0.6577, 0.6445], ["O", 0.6691, 0.2804, 0.8651], ["O", 0.9928, 0.7208, 0.7781], ["Ca", 0.5707, 0.5334, 0.7266], ["O", 0.4562, 0.9837, 0.9206], ["O", 0.225, 0.8901, 0.9656], ["Ca", 0.5958, 0.8511, 0.675], ["Ca", 0.1288, 0.6243, 0.7933], ["Ca", 0.9114, 0.7881, 0.8134], ["O", 0.233, 0.0453, 0.6904], ["Ca", 0.3965, 0.0967, 0.9534], ["Ca", 0.4804, 0.8174, 0.8941], ["O", 0.6098, 0.361, 0.7502], ["O", 0.2042, 0.6967, 0.6332], ["Al", 0.2866, 0.6616, 0.6603], ["Ca", 0.3143, 0.9837, 0.6533], ["Al", 0.8896, 0.104, 0.719], ["Ca", 0.3139, 0.9216, 0.7183], ["O", 0.0195, 0.1911, 0.6289], ["Ca", 0.8603, 0.2606, 0.8092], ["O", 0.5774, 0.6891, 0.9101], ["Ca", 0.3995, 0.2894, 0.8821], ["Ca", 0.3569, 0.5181, 0.9309], ["O", 0.6556, 0.8255, 0.5885], ["O", 0.6758, 0.9977, 0.6409], ["O", 0.5068, 0.0078, 0.7531], ["O", 0.6526, 0.6657, 0.6893], ["Ca", 0.6502, 0.1468, 0.6112], ["Ca", 0.4877, 0.8311, 0.6115], ["Ca", 0.6968, 0.3409, 0.6594], ["Al", 0.554, 0.1015, 0.855], ["Al", 0.3778, 0.8669, 0.7739], ["Al", 0.9469, 0.5517, 0.8415], ["O", 0.1331, 0.3061, 0.5879], ["O", 0.6481, 0.4597, 0.9008], ["Al", 0.1726, 0.6601, 0.5993], ["O", 0.1733, 0.0448, 0.6289], ["O", 0.9933, 0.5874, 0.9622], ["O", 0.3184, 0.6586, 0.5865], ["O", 0.3156, 0.1395, 0.9175], ["O", 0.0437, 0.9827, 0.7896], ["Al", 0.1591, 0.3785, 0.6999], ["O", 0.9723, 0.9787, 0.9607], ["O", 0.8548, 0.203, 0.7422], ["N", 0.3501, 0.7899, 0.6871], ["N", 0.6717, 0.5905, 0.9688], ["O", 0.8471, 0.7326, 0.9167], ["Al", 0.1427, 0.1493, 0.6035], ["Ca", 0.3365, 0.6458, 0.7248], ["Ca", 0.7641, 0.4737, 0.9448], ["O", 0.3364, 0.416, 0.7078], ["O", 0.2914, 0.1799, 0.5847], ["O", 0.0944, 0.2441, 0.7644], ["Ca", 0.004, 0.5415, 0.6942], ["O", 0.9223, 0.5292, 0.876], ["Ca", 0.7188, 0.7966, 0.9465], ["O", 0.9615, 0.4224, 0.7758], ["Ca", 0.005, 0.8974, 0.7063], ["O", 0.8152, 0.3337, 0.6924], ["O", 0.0298, 0.487, 0.59], ["Ca", 0.2272, 0.7218, 0.9394], ["O", 0.9008, 0.9831, 0.7413], ["O", 0.0273, 0.4572, 0.8316], ["O", 0.8066, 0.3275, 0.9162], ["Ca", 0.1373, 0.1739, 0.9306], ["O", 0.5226, 0.4083, 0.841], ["N", 0.3758, 0.0482, 0.8666], ["Ca", 0.6784, 0.2071, 0.7246], ["Ca", 0.6667, 0.9199, 0.7515], ["Ca", 0.4621, 0.6129, 0.7909], ["O", 0.8664, 0.3297, 0.631], ["Ca", 0.1679, 0.1702, 0.6606], ["O", 0.5128, 0.1691, 0.6434], ["Al", 0.967, 0.0672, 0.7734], ["O", 0.3632, 0.6669, 0.9625], ["N", 0.4058, 0.7786, 0.8015], ["Ca", 0.6644, 0.6554, 0.6106], ["Ca", 0.4612, 0.4975, 0.6667], ["O", 0.0017, 0.0027, 0.5869], ["O", 0.4813, 0.9894, 0.5877], ["Ca", 0.1158, 0.4535, 0.8829], ["O", 0.4914, 0.4894, 0.5885], ["Al", 0.9777, 0.2996, 0.6063], ["Al", 0.7833, 0.6789, 0.6665], ["Ca", 0.3157, 0.4802, 0.6098], ["Ca", 0.0177, 0.8429, 0.6123], ["O", 0.5924, 0.9667, 0.8592], ["Al", 0.3249, 0.999, 0.901], ["O", 0.0619, 0.737, 0.8372], ["O", 0.8389, 0.1705, 0.5873], ["Ca", 0.8082, 0.5028, 0.7753], ["O", 0.8197, 0.0426, 0.792], ["N", 0.0422, 0.1886, 0.6979], ["O", 0.1584, 0.964, 0.7403], ["O", 0.9219, 0.6891, 0.6859], ["Ca", 0.2189, 0.1829, 0.7263], ["Ca", 0.8396, 0.4905, 0.6067], ["Ca", 0.4872, 0.1677, 0.78], ["Ca", 0.6322, 0.9059, 0.8206], ["O", 0.2837, 0.9493, 0.7878]]}, "definitions": "The barrier for holes is the channel's valence edge less the insulator's, and that for electrons is the insulator's conduction edge less the channel's. By our own rule, the glass's valence edge passes over one filled level for every 20 anions, which in oxides usually puts it 0.2 to 0.7 eV under the highest, and with nitrogen can put it further. Its conduction edge passes over up to as many empty levels that are spread over fewer than ten atoms.", "run_times": ["r²SCAN and HSE06 on the channel's crystal (4 atoms): 11 s on 16 vCPUs (Intel Xeon).", "melt, quench and vibrations of the glass with PET-MAD, 6 runs (113 atoms): 2,043 to 2,479 s each on 4 vCPUs (AMD EPYC).", "r²SCAN relaxation of the glass in the DFT code, 6 runs (113 atoms): 117 to 490 s each on 16 vCPUs (Intel Xeon).", "levels of the glass in the DFT code, once with HSE06 and twice with dielectric-dependent PBE0, 6 runs (113 atoms): 355 to 992 s each on 16 vCPUs (Intel Xeon).", "melt and quench of the insulator on the channel with PET-MAD, 10 runs (302 atoms): 998 to 2,071 s each on 16 vCPUs (AMD EPYC, Intel Xeon).", "r²SCAN relaxation of the stack in the DFT code, 10 runs (392 atoms): 447 to 1,604 s each on 16 vCPUs (Intel Xeon)."]}